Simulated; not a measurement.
{"title": "A matched pair for the selective deposition of HfO₂: HfCl₄, with EtOH as the inhibitor, on W(110) and on Si₃N₄", "precursor": "HfCl₄ [hafnium tetrachloride]", "inhibitor": "EtOH [ethanol]", "co-reactant": "H₂O [water]", "series": ["Selective deposition: each precursor, after EtOH [ethanol], on two surfaces. The first is bare W(110), and the second is amorphous Si₃N₄ with 4.3 NH₂ and 4.3 NH per nm²", "Selective deposition: HfCl₄ [hafnium tetrachloride], after each inhibitor, on two surfaces. The first is bare W(110), and the second is amorphous Si₃N₄ with 4.3 NH₂ and 4.3 NH per nm²"], "method": "Plane-wave PAW DFT, on periodic slabs. Learned potentials quenched any glass and proposed the poses and paths, and r²SCAN+rVV10 refined the lowest, so it gives the structures, bond lengths and charges. The other functionals' energies are single points on those structures, with hybrids only where the slab has a gap. A lower pose or path may exist, and only a few sorts of first reaction were searched. On a layer those were up to three sorts at what is left of the surface, and one attack on the inhibitor.", "known_errors": "Such calculations failed our test of whether they predict a measured selectivity. A kinetic rule, which we fixed beforehand, turned their energies into a call of growth on one surface, on the other, or with no selectivity. It was right for 22 of 50 published cases (44%), where always saying “no selectivity” is right for 25. Of the 25 selective cases it got 6 and had 3 backwards, and it called 9 of the other 25 selective. Where all the functionals agreed it was right for 19 of 38. On 24 further cases it got 11, as does that same guess. This tests the slabs, the energies and that rule together, and says nothing of any one energy's accuracy. The simpler comparisons of rates that are given here weren't tested themselves, and neither they nor the methods' agreement should be read as a forecast of whether or where a film grows. Each surface is one small, ideal patch, which is taken to stay as it is. A rate is that of the most reactive site that was found, however scarce, so a face with few such sites can seem as reactive as one with many. Steps, grain boundaries, dirt, later reactions, the precursor's decomposition in the gas and the growth of nuclei are left out, so a ratio of first steps' rates isn't a film's selectivity. This method's transition states missed our check against measurements: r²SCAN+rVV10 put 18 of 19, mostly of small molecules on silicon and metals, lower against the gas than experiments do, and was off by 0.38 eV on average (76% of their mean size, or 3.7 decades in a rate at 250 °C), and rev-vdW-DF2 by 0.30 eV (59%). A second check judged r²SCAN+rVV10's mean errors by pass marks that we fixed beforehand. Its measurements are mostly of small molecules, and its desorptions mostly of weakly bound ones, near 200 K. The 55 free-energy barriers to desorption from metals were 22% off, mostly too high, which passes, but is no better than guessing one value for all (rev-vdW-DF2 was 30% off, mostly too low, and misses). Without Au and Ag r²SCAN+rVV10's error is 32%, which would miss. The 31 on bare oxides and graphite were 18% off, which passes (rev-vdW-DF2 was 29% off, and misses). The 20 prefactors of desorption were 1.5 decades off, mostly too high, which only just passes, but is no better than guessing one value for all. The 16 free-energy barriers to a first reaction on metals were 26% off, mostly too low, which misses (rev-vdW-DF2 was 26% off, mostly too low, and misses). The 14 free-energy barriers to a layer's decomposition on metals were 51% off, mostly too high, which misses, and is no better than guessing one value for all (rev-vdW-DF2 was 50% off, and misses). The worst was four times too high, in a perfect layer that left its fragments no free site, and 3 more layers gave no value. The 10 chances that a precursor reacts at a collision were 4.2 decades off, too high in 8, which misses, and is no better than guessing one value for all (rev-vdW-DF2 was 4.0 decades off, too high in 8, and misses). About half of those references are our estimates from the dose that saturates a face, whereas the calculation is for its best site. The 12 chances that H₂ or CH₄ reacts at a collision with a metal were 1.6 decades off, too high in 12, which passes (rev-vdW-DF2 was 1.0 decades off, too high in 10, and passes). The 43 full layers' densities were 27% off, which misses. On metals the outcome was right for 42 of 43 molecules that react on heating, and 18 of 27 that leave whole, which misses. Another 5 of its slowest cases hadn't ended. No rate was checked for a precursor of Mo, Ru or Hf, on a native oxide, or for any precursor on a layer. The Si₃N₄ slab isn't in its lowest form. The values here count from the slab as it was prepared, unless they say otherwise.", "definitions": "Energies are electronic ones, in eV, with no zero-point term. A binding energy, a top and a reaction energy count from the surface and the molecule apart, and are negative where they lie lower. A reaction's top is its highest saddle, or what stands in for one, and its products may lie higher still. Its barrier is that top above the whole molecule's bound state, as it's given. No barrier was searched between that state and the gas or a path's start, so the desorption barrier is taken as the binding's size. A reaction's values are those of the site where its path was followed, and its product may lie lower at another. A table of the fastest reaction's rates takes each method's own fastest at each temperature. But on a layer each reaction's way in from the gas was followed too, and gives the top where it's the harder step. A layer's loss counts from the intact layer, with any co-reactant apart. It's that of one of the better-held molecules, so a weaker one may go sooner, and the last ones later. A method that has no value for it is given r²SCAN+rVV10's in the fates. Those and the uptakes are a freshly dosed layer's, before any co-reactant. A star marks what is bound to the surface, and ·H a molecule or ligand that has taken up a hydrogen.", "rates": {"about": "Rates are by transition-state theory, from each named method's energies on r²SCAN+rVV10's structures, with a value for each temperature. The spread is the range of the methods' logarithms. rev-vdW-DF2 and optB88-vdW are close kin, so their agreement shows little. Gases are ideal, with their translation, rigid rotation, symmetry number and spin. Calculated vibrations are r²SCAN+rVV10's harmonic ones, of the whole molecule and of the surface's light atoms that it engages. A small imaginary one counts as real, and any under 50 cm⁻¹ is raised to that. Vibrations from the clean face are r²SCAN+rVV10's harmonic ones for the same sort of state without the inhibitor, so they leave out any entropy that crowding takes. Estimated vibrations come from a rule of ours, which turns a gas's rigid motions into soft vibrations and is fitted to calculated ones, so their prefactors are only typical ones. On 919 calculated states, most of them outside that fit, it misses the free energy's thermal part by 12% on average (about 13-fold in a rate at 280 °C), and by far more with bulky ligands, so it's shifted to match a like calculated state where there is one. Every site is taken to cover 0.2 nm², to match the calculated one, to ignore its neighbours and to trap each molecule that strikes it while it's empty. Desorption follows from that by detailed balance. “At once” marks a constant over kT/h, about 10¹³ s⁻¹, where this theory fails and no spread is given. A reaction's rate is how fast an unreacted site is converted for good, if that were its only reaction. A product can fall back until its by-product leaves, or until a further step uses it up, which is assumed to take a second. Only the time that a site spends unreacted is counted, so a rate can exceed that step's. A layer's group that leaves as a molecule counts as lost only once it's in the gas. An H atom that splits off an arriving molecule on a metal is assumed not to return. The rate includes the wait for a molecule, so it can't exceed the collisions, and methods that all reach that limit may still differ on the barrier. Tunnelling, other conformers and a weakly bound molecule's free gliding are left out, so the spread isn't the whole error. These are single steps on an ideal face, and not rates of growth.", "celsius": [150, 250, 350], "pressures_Pa": {"precursor": 10, "inhibitor": 100, "co-reactant": 100}}, "surfaces": {"W(110)": {"is": "bare W(110)", "work_function_eV": {"r²SCAN+rVV10": 4.99}}, "Si₃N₄": {"is": "amorphous Si₃N₄ with 4.3 NH₂ and 4.3 NH per nm²", "note": "This is one patch of 1.2 nm² of one glass, whose sites differ from each other and from other patches'. Its top has tetrahedra that share an edge, which may be unusually reactive.", "slab's_band_edges_from_the_vacuum_eV": {"r²SCAN+rVV10": {"highest_filled": -4.53, "lowest_empty": -0.76}, "HSE06-D3(BJ)": {"highest_filled": -5.15, "lowest_empty": -0.75}}}}, "precursor_on_the_clean_surfaces": {"W(110)": {"cell": "1.13 nm², 64 atoms before the gas, 3×3 k-points and 510 eV", "whole_molecule": {"held_by": "4 bonds between its Hf and the face's W and 3 bonds between its Cl and the face's W", "shortest_distances_Å": {"its Hf to the face's W": 2.76, "its Cl to the face's W": 2.51}, "its_most_stretched_bond": "Hf–Cl, by 10%", "bader_charge_of_the_bound_molecule_e": -0.65, "binding_energy_eV": {"r²SCAN+rVV10": -3.09, "rev-vdW-DF2": -2.74, "optB88-vdW": -2.7, "spread": "0.39 eV (13%)"}, "vibrations": "calculated", "desorption": {"log10_prefactor_per_second_at_250_C": 17.4, "log10_rate_constant_per_second": {"r²SCAN+rVV10": [-18.1, -11.3, -6.7], "rev-vdW-DF2": [-14.0, -8.0, -3.9], "optB88-vdW": [-13.5, -7.6, -3.6], "spread": [4.6, 3.7, 3.1]}}}, "fastest_reaction_by_r²SCAN+rVV10_at_250_C": {"equation": "HfCl₄ → HfCl₃* + Cl*", "doubts": ["Some of these results are doubtful; see the notes after them."], "sort": "scission of its Hf–Cl bond", "lengths_at_its_top_Å": {"Hf–Cl, parting": 3.27}, "bader_charge_of_the_gas's_atoms_at_its_end_e": -1.16, "reaction_energy_eV": {"rev-vdW-DF2": -2.66, "optB88-vdW": -2.48}, "vibrations": "calculated", "log10_prefactor_per_second_at_250_C": 12.2, "notes_on_the_results": {"doubts": ["By r²SCAN+rVV10 at 250 °C its product mostly falls back, so its rate rests on the assumed further step, and would be higher if that is quicker, as when its parts move apart on the metal or one of them desorbs."]}}}, "Si₃N₄": {"whole_molecule": {"held_by": "2 bonds between its Hf and the face's N and 1 hydrogen bond between its Cl and the face's H", "shortest_distances_Å": {"its Hf to the face's N": 2.32, "its Cl to the face's H": 2.37}, "its_most_stretched_bond": "Hf–Cl, by 7%", "bader_charge_of_the_bound_molecule_e": -0.2, "binding_energy_eV": {"r²SCAN+rVV10": -2.08, "rev-vdW-DF2": -1.84, "optB88-vdW": -2.03, "HSE06-D3(BJ)": -2.35, "ωB97M-V": -2.29, "spread": "0.51 eV (25%)"}, "vibrations": "calculated", "desorption": {"log10_prefactor_per_second_at_250_C": 17.7, "log10_rate_constant_per_second": {"r²SCAN+rVV10": [-5.6, -1.1, 1.9], "rev-vdW-DF2": [-2.8, 1.1, 3.8], "optB88-vdW": [-5.0, -0.7, 2.3], "HSE06-D3(BJ)": [-8.9, -3.8, -0.3], "ωB97M-V": [-8.2, -3.2, 0.1], "spread": [6.1, 4.9, 4.1]}}}, "fastest_reaction_by_r²SCAN+rVV10_at_250_C": {"equation": "N–H* + HfCl₄ → N–HfCl₃* + HCl", "sort": "exchange of its Cl with the face's N–H", "lengths_at_its_top_Å": {"N–H, parting": 1.52, "Hf–Cl, parting": 4.18, "Hf–N, forming": 2.13}, "reaction_energy_with_the_by_product_in_the_gas_eV": {"r²SCAN+rVV10": -0.81, "rev-vdW-DF2": -0.64, "optB88-vdW": -0.76, "HSE06-D3(BJ)": -1.02, "ωB97M-V": -0.99, "spread": "0.38 eV (47%)"}, "desorption_barrier_of_the_by_product_eV": {"r²SCAN+rVV10": 0.48, "rev-vdW-DF2": 0.44, "optB88-vdW": 0.48, "HSE06-D3(BJ)": 0.49, "ωB97M-V": 0.37, "spread": "0.12 eV (25%)"}, "vibrations": "calculated", "log10_prefactor_per_second_at_250_C": 12.0}}}, "inhibitor_on_the_clean_surfaces": {"W(110)": {"cell": "1.13 nm², 64 atoms before the gas, 3×3 k-points and 540 eV", "whole_molecule": {"held_by": "1 bond between its O and the face's W", "shortest_distances_Å": {"its O to the face's W": 2.19}, "bader_charge_of_the_bound_molecule_e": 0.0, "binding_energy_eV": {"r²SCAN+rVV10": -1.14, "rev-vdW-DF2": -0.96, "optB88-vdW": -1.0, "spread": "0.18 eV (16%)"}, "vibrations": "calculated", "desorption": {"log10_prefactor_per_second_at_250_C": 16.3, "log10_rate_constant_per_second": {"r²SCAN+rVV10": [4.0, 6.3, 7.9], "rev-vdW-DF2": [6.1, 8.0, 9.4], "optB88-vdW": [5.6, 7.7, 9.1], "spread": [2.1, 1.7, 1.5]}}}, "fastest_reaction_by_r²SCAN+rVV10_at_250_C": {"equation": "EtOH → OEt* + H*, by O–H scission", "sort": "scission of its O–H bond", "lengths_at_its_top_Å": {"O–H, parting": 1.18}, "bader_charge_of_the_gas's_atoms_at_its_end_e": -1.14, "vibrations": "calculated", "log10_prefactor_per_second_at_250_C": 12.6}, "other_reactions": [{"equation": "EtOH → C₂H₅O* + H*, by C–H scission", "doubts": ["Some of these results are doubtful; see the notes after them."], "notes_on_the_results": {"doubts": ["Its reaction energy is that of a lower form of the product, to which no way was calculated."]}}]}, "Si₃N₄": {"whole_molecule": {"held_by": "1 hydrogen bond between its H and the face's N and 2 hydrogen bonds between its O and the face's H", "shortest_distances_Å": {"its H to the face's N": 1.91, "its O to the face's H": 2.01}, "bader_charge_of_the_bound_molecule_e": -0.04, "binding_energy_eV": {"r²SCAN+rVV10": -0.88, "rev-vdW-DF2": -0.81, "optB88-vdW": -0.9, "HSE06-D3(BJ)": -0.88, "ωB97M-V": -0.84, "spread": "0.09 eV (10%)"}, "vibrations": "calculated", "desorption": {"log10_prefactor_per_second_at_250_C": 16.6, "log10_rate_constant_per_second": {"r²SCAN+rVV10": [7.3, 9.1, 10.3], "rev-vdW-DF2": [8.1, 9.7, 10.8], "optB88-vdW": [7.1, 8.9, 10.1], "HSE06-D3(BJ)": [7.4, 9.1, 10.3], "ωB97M-V": [7.8, 9.5, 10.6], "spread": [1.0, 0.8, 0.7]}}}, "fastest_reaction_by_r²SCAN+rVV10_at_250_C": {"equation": "EtOH → OEt* + H*, by O–H scission, opening one of the face's Si–N bonds", "doubts": ["Some of these results are doubtful; see the notes after them."], "sort": "scission of its O–H bond", "lengths_at_its_top_Å": {"O–H, parting": 1.87, "N–Si, parting": 1.9, "H–N, forming": 1.02, "O–Si, forming": 2.41}, "bader_charge_of_the_gas's_atoms_at_its_end_e": -0.49, "vibrations": "calculated", "log10_prefactor_per_second_at_250_C": 11.8, "notes_on_the_results": {"doubts": ["Its reaction energy is that of a lower form of the product, to which no way was calculated."]}}, "other_reactions": [{"equation": "NH₂* + EtOH → OEt* + NH₃", "r²SCAN+rVV10": {"reaction_energy_with_the_by_product_in_the_gas_eV": -0.73}}]}}, "inhibitor_layers": {"W(110)": {"form": "a layer of C₂H₅O from EtOH, held by O–W bonds (EtOH → C₂H₅O* + ½ H₂)", "molecules_in_the_cell": 10, "molecules_per_nm2": 6.7, "height_Å": 4.8, "bonds_to_the_face": {"O–W": {"for_each_molecule": 2.0, "mean_Å": 2.15}}, "share_of_the_face_hidden_from_above": 0.98, "widest_opening_from_above_Å": 0.6, "widest_opening_with_one_missing_Å": 1.3, "energy_of_adding_the_first_eV": {"r²SCAN+rVV10": -1.84, "rev-vdW-DF2": -1.68, "optB88-vdW": -1.75, "spread": "0.16 eV (9%)"}, "loss_by_heat": {"equation": "C₂H₅O* → C₂H₅* + O*", "doubts": ["Some of these results are doubtful; see the notes after them."], "reaction_energy_eV": {"r²SCAN+rVV10": -1.39, "rev-vdW-DF2": -1.13, "optB88-vdW": -1.13, "spread": "0.26 eV (19%)"}, "vibrations": "calculated and estimated", "log10_rate_of_crossing_its_top_per_molecule_per_second": {"r²SCAN+rVV10": [4.7, 6.3, 7.5], "rev-vdW-DF2": [4.4, 6.1, 7.3], "optB88-vdW": [4.2, 6.0, 7.2], "spread": [0.5, 0.3, 0.3]}, "notes_on_the_results": {"doubts": ["In C₂H₅O* → C₂H₅* + O* nothing was followed to the gas. Its products lie where the path ended, which may be far above their lowest places. So the molecule may decompose nearly as fast as it crosses that top.", "A path with a saddle 0.19 eV lower was passed over, for its poorer product or its other stages.", "The layer is crowded, in that its weakest molecule gains 1.1 eV less than a lone one in r²SCAN+rVV10. Any one molecule's loss can relieve that, so a fast loss may only thin the layer."]}}, "loss_by_H₂O": {"equation": "C₂H₅O* + H₂O → EtOH + OH*", "doubts": ["Some of these results are doubtful; see the notes after them."], "reaction_energy_with_the_by_product_in_the_gas_eV": {"r²SCAN+rVV10": -0.55, "rev-vdW-DF2": -0.47, "optB88-vdW": -0.39, "spread": "0.16 eV (29%)"}, "vibrations": "calculated", "log10_rate_per_molecule_per_second": {"r²SCAN+rVV10": [5.8, 5.6, 5.3], "rev-vdW-DF2": [5.2, 4.6, 4.0], "optB88-vdW": [5.4, 4.7, 4.2], "spread": [0.6, 1.0, 1.3]}, "notes_on_the_results": {"doubts": ["This is of H₂O's binding. The face has rearranged under the bound molecule, in that 1 of its W–O bonds parted. The binding includes that, and no barrier to it was searched for.", "The layer is crowded, in that its weakest molecule gains 1.1 eV less than a lone one in r²SCAN+rVV10. Any one molecule's loss can relieve that, so a fast loss may only thin the layer."]}}}, "Si₃N₄": {"form": "a layer of C₂H₅O and H from EtOH, held by O–Si bonds, in which each molecule has opened one of the face's own bonds (EtOH → C₂H₅O* + H*)", "doubts": ["Some of these results are doubtful; see the notes after them."], "molecules_in_the_cell": 2, "molecules_per_nm2": 1.7, "height_Å": 3.8, "bonds_to_the_face": {"O–Si": {"for_each_molecule": 1.0, "mean_Å": 1.65}}, "share_of_the_face_hidden_from_above": 0.34, "widest_opening_from_above_Å": 6.7, "widest_opening_with_one_missing_Å": 8.9, "face's_protons_left_in_the_cell": {"N–H": 17}, "energy_of_adding_the_first_eV": {"r²SCAN+rVV10": -1.98, "rev-vdW-DF2": -1.71, "optB88-vdW": -1.88, "HSE06-D3(BJ)": -1.9, "ωB97M-V": -1.98, "spread": "0.27 eV (14%)"}, "notes_on_the_results": {"doubts": ["By r²SCAN+rVV10 this form wouldn't be taken up in 100 s at 100 Pa and then stay for a second, between 100 and 300 °C, so the layer may not form.", "The layer that we call full hides 34% of the face, not counting the face's own groups, and has an opening 6.7 Å wide. One more molecule can be added, and only our criterion on its energy stops the layer there."]}}}, "precursor_on_a_full_layer": {"W(110)": {"note": "These take the layer as given, though r²SCAN+rVV10 doesn't show it to stay at 150 or 250 or 350 °C.", "cell": "1.48 nm², with 164 atoms in the slab and its layer, 2×2 k-points and a cutoff of 540 eV", "whole_molecule": {"held_by": "no bond or hydrogen bond, going by distances", "shortest_distances_Å": {"its Hf to an inhibitor's H": 3.23}, "height_of_its_Hf_above_the_undisturbed_layer's_highest_heavy_atom_Å": 2.7, "bader_charge_of_the_bound_molecule_e": -0.06, "binding_energy_eV": {"r²SCAN+rVV10": -0.42, "rev-vdW-DF2": -0.38, "optB88-vdW": -0.55, "spread": "0.17 eV (40%)"}, "vibrations": "estimated", "desorption": {"log10_rate_constant_per_second": {"r²SCAN+rVV10": [12.8, "at once", "at once"], "rev-vdW-DF2": ["at once", "at once", "at once"], "optB88-vdW": [11.2, 12.3, 12.9]}}}, "other_reactions": [{"equation": "[C₂H₅O]* + HfCl₄ → Cl* + [C₂H₅O]HfCl₃, where the inhibitor's group is in square brackets", "doubts": ["Some of these results are doubtful; see the notes after them."], "r²SCAN+rVV10": {"reaction_energy_with_the_by_product_in_the_gas_eV": -0.86}, "notes_on_the_results": {"doubts": ["Its saddle wasn't followed down to the reactants and the products.", "The surface without what leaves was built afresh from the undisturbed layer, which gave a lower form than the search's own. No path to that form was searched."]}}]}, "Si₃N₄": "It wasn't calculated, since this layer isn't shown to stay at any of these temperatures, by any of the methods."}, "precursor_on_a_layer_with_one_molecule_missing": {"W(110)": {"note": "These take the layer as given, though r²SCAN+rVV10 doesn't show it to stay at 150 or 250 or 350 °C.", "cell": "1.48 nm², with 156 atoms in the slab and its layer, 2×2 k-points and a cutoff of 540 eV", "doubts": ["Some of these results are doubtful; see the notes after them."], "whole_molecule": {"held_by": "no bond or hydrogen bond, going by distances", "shortest_distances_Å": {"its Hf to an inhibitor's H": 2.86}, "height_of_its_Hf_above_the_undisturbed_layer's_highest_heavy_atom_Å": 2.8, "bader_charge_of_the_bound_molecule_e": -0.05, "binding_energy_eV": {"r²SCAN+rVV10": -0.39, "rev-vdW-DF2": -0.33, "optB88-vdW": -0.5, "spread": "0.17 eV (44%)"}, "vibrations": "estimated", "desorption": {"log10_rate_constant_per_second": {"r²SCAN+rVV10": ["at once", "at once", "at once"], "rev-vdW-DF2": ["at once", "at once", "at once"], "optB88-vdW": [11.9, 12.8, "at once"]}}}, "notes_on_the_results": {"doubts": ["The whole precursor also has a lower state between the inhibitors. The rates don't wait in it, and so may be too high where it's cool.", "The search met a form of the layer that lies 0.21 eV below the one that it was given, and its energies count from that."]}}, "Si₃N₄": "It wasn't calculated, since this layer isn't shown to stay at any of these temperatures, by any of the methods."}, "comparison": {"about": "These are calculated steps on ideal slabs, and no forecast of whether or where a film grows, even where the methods agree. A rule that we built on such steps called 22 of 50 published cases of selective deposition rightly (44%), where always saying “no selectivity” gets 25. What follows comes from the same states as the rates above. The precursor's uptake is how often an empty site gains it for at least a second. Where the bound molecule stays that long, every collision is assumed to count, less any that a calculated saddle before that state turns back. Otherwise it's the collisions times the chance of its likeliest reaction that leaves its central atom there. It has a range where a product can fall back or carry that atom off, or where the whole molecule, if it ignored its neighbours, would fill most sites but leaves within a second, as the further step that uses that state up takes a second or no time. Where r²SCAN+rVV10 has a by-product leave within that second, its calculated exit is the further step, and gives no range. By our own criterion the inhibitor stays where a lone molecule takes the layer's form within 100 s at 100 Pa, and then can't return to the gas within a second. A form that loses an H to a metal, or an acidic one to a bare metallic nitride's N or a metal's adsorbed O (whose hop to the metal is assumed), stays instead unless it's over 0.2 eV uphill in free energy, with that H adsorbed or gone as H₂ at 0.1 Pa, and always where we lack the H's energy. The layer is then taken to be complete, unless heat removes one of its molecules, or takes one over the top of a scission on a metal (other than a β hydrogen's), within a second, which may only thin it, and the precursor then has no rate. Nor has it where a form that wouldn't last crosses such a top, or loses one of two fragments other than H, sooner than it returns to the gas. Otherwise, where no form stays the surface is taken to be clean, though a few molecules may still break there, and where only another form does, whose layer wasn't calculated, the precursor has no rate. A layer is full by our own cut-off on what a further molecule gains, and a missing molecule's site is as it was before the inhibitor came. Further bonds, cross-links and reactions of a molecule's leftover ligands are left out, and only a few sorts of loss were searched. A form that has given off a by-product is assumed not to return, though on a hydroxylated oxide it might, by taking a neighbouring OH's proton.", "the_inhibitor's_fate": {"W(110)": {"r²SCAN+rVV10": ["thins or decomposes", "thins or decomposes", "thins or decomposes"], "rev-vdW-DF2": ["thins or decomposes", "thins or decomposes", "thins or decomposes"], "optB88-vdW": ["thins or decomposes", "thins or decomposes", "thins or decomposes"]}, "Si₃N₄": {"r²SCAN+rVV10": ["doesn't stay by the paths that were found", "doesn't stay by the paths that were found", "doesn't stay by the paths that were found"], "rev-vdW-DF2": ["doesn't stay by the paths that were found", "doesn't stay by the paths that were found", "doesn't stay by the paths that were found"], "optB88-vdW": ["doesn't stay by the paths that were found", "doesn't stay by the paths that were found", "doesn't stay by the paths that were found"], "HSE06-D3(BJ)": ["doesn't stay by the paths that were found", "doesn't stay by the paths that were found", "doesn't stay by the paths that were found"], "ωB97M-V": ["doesn't stay by the paths that were found", "doesn't stay by the paths that were found", "doesn't stay by the paths that were found"]}}, "log10_of_the_precursor's_uptake_on_W(110)_over_that_on_Si₃N₄": {"without the inhibitor": {"r²SCAN+rVV10": [0.0, 0.0, 0.0], "rev-vdW-DF2": [0.0, 0.0, 0.0], "optB88-vdW": [0.0, 0.0, 0.0], "spread": [0.0, 0.0, 0.0]}}, "at_250_C": {"the inhibitor": "By r²SCAN+rVV10, on W(110) the inhibitor thins or decomposes, and on Si₃N₄ it doesn't stay by the paths that were found. On W(110) heat breaks up a better-held molecule of the layer in very roughly 10^-6 s (C₂H₅O* → C₂H₅* + O*, -1.4 eV), though its fragments may rejoin. What that leaves can differ from the calculated gap. On W(110) H₂O removes a better-held molecule of the layer in about 10^-6 s (C₂H₅O* + H₂O → EtOH + OH*, -0.5 eV), which may only thin it, as it's crowded. What that leaves can differ from the calculated gap. On Si₃N₄ the inhibitor would react in about 10^3.8 s, so a longer dose or a slightly lower barrier would leave some of it. ", "without the inhibitor": "By r²SCAN+rVV10, on W(110) the precursor binds by 3.1 eV and stays, and is assumed to be taken up at every collision, which is an upper limit, as any barrier on its way in is left out. On Si₃N₄ the precursor binds by 2.1 eV and stays, and is assumed to be taken up at every collision, which is an upper limit, as any barrier on its way in is left out. Its calculated uptake is within tenfold on the two by all 3 methods. It's over 1 s⁻¹ on both by all 3 methods."}}}